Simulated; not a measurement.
{"material": "amorphous Si₄₃Al₃₄B₂₃ oxide", "family": "silicate glasses and oxynitrides", "design": {"base": "Si", "second": "Al", "second_percent": 34, "third": "B", "third_percent": 23, "fourth": null, "fourth_percent": 0, "nitrogen": 0}, "nominal_atomic_percent": {"Al": 12.52, "B": 8.47, "O": 63.17, "Si": 15.84}, "method": "The learned potential PET-MAD-S 1.6 cooled 6 melts of about 101 atoms (starting temperature 4100 to 4500 K) at 110 to 120 K/ps, with its pressure corrected to DFT's, to 45% of their starting temperature, and then to 300 K in a few ps. r²SCAN+rVV10 then relaxed each glass's atoms and volume at 0 K. Springs kept the hot anions from pairing. So fast a quench leaves more disorder than a real glass has, and the composition may really crystallise or unmix. VASP then calculated the cells in r²SCAN+rVV10 at one k-point, without spin. A cell counts as relaxed if no force is over 0.15 eV/Å. A learned potential proposes how the ions follow a strain or a field, and directions in which it slides are pinned. That can leave one cell's modulus a fifth too high. The moduli are Voigt's averages, an upper bound. Neighbours are counted within 1.32 times the cation's usual distance to its three nearest anions, and their means are over the cations. The mean bond length averages each kind of bond's median. The formation energy is from the elements' crystals and molecules, whose runs had their own cutoff and k-meshes, with no correction. The electrons' responses are plain r²SCAN's. The spectrum is of independent electrons on a finer mesh, with the empty bands raised by HSE06's shift. Tauc's line is fitted where α is 30,000 to 200,000 per cm, and no gap is given where it ends well below the cells' lowest transitions. The index is at 633 nm, from ε∞ in a finite field, with that spectrum's dispersion.", "check_against_measurements": {"summary": "Against measurements on dense films and bulk glasses of oxides and oxynitrides, this method's mean error, and its root-mean-square error in a change, were: density 1% low and 5% (45 cases); Young's modulus 18% low and 21% (29 cases); index 1% high and 3% (34 cases); dielectric constant κ 3% low and 37% (76 cases); Tauc gap 13% low and 23% (31 cases, and 1 with no value). Over amorphous materials of all sorts, they were 1% high and 2% for 50 bond lengths, and 1% high and 13% for 53 coordination numbers. No formation energy or thermal conductivity was compared.", "properties": {"density": {"bar": "met", "least_change_taken_as_resolved": "12%"}, "Young's modulus": {"bar": "missed, with an error in a change of 21% (23% among films), against a bar of 11% and 64% for predicting no change", "least_change_taken_as_resolved": "26%"}, "refractive index": {"bar": "missed, with an error in a change of 4.1% among films, against a bar of 3.5% and 19% for predicting no change", "least_change_taken_as_resolved": "7%"}, "dielectric constant κ": {"bar": "missed, with an error in a change of 37% (45% among films), against a bar of 15% and 90% for predicting no change", "least_change_taken_as_resolved": "57%"}, "Tauc gap": {"bar": "missed, with an error in a change of 23%, against a bar of 9% and 39% for predicting no change", "least_change_taken_as_resolved": "26%"}, "mean bond length": {"bar": "missed, with an error in a change of 2.7% among films, against a bar of 2% and 22% for predicting no change", "least_change_taken_as_resolved": "4%"}, "mean coordination number": {"bar": "missed, with an error in a change of 13% (15% among films), against a bar of 10% and 69% for predicting no change", "least_change_taken_as_resolved": "17%"}}}, "density_g_per_cm3": {"mean": 2.402, "standard_error": 0.033, "cells": 6}, "youngs_modulus_gpa": {"mean": 73.29, "standard_error": 3.371, "cells": 6}, "refractive_index": {"mean": 1.523, "standard_error": 0.01, "cells": 4}, "static_dielectric_constant": {"mean": 4.853, "standard_error": 0.197, "cells": 4}, "tauc_gap_ev": {"mean": 6.918, "standard_error": 0.04, "cells": 4}, "mean_coordination": {"mean": 3.866, "standard_error": 0.022, "cells": 6}, "mean_bond_length_angstrom": {"mean": 1.632, "standard_error": 0.003, "cells": 6}, "formation_energy_ev_per_atom": {"mean": -2.921, "standard_error": 0.005, "cells": 6}, "reuss_lower_bound_on_youngs_modulus_gpa": 64.934, "neighbours": {"Al": {"O": {"number": 4.276, "median_distance_angstrom": 1.778}}, "B": {"O": {"number": 3.0, "median_distance_angstrom": 1.362}}, "O": {"Al": {"number": 0.846, "median_distance_angstrom": 1.778}, "B": {"number": 0.406, "median_distance_angstrom": 1.362}, "Si": {"number": 1.003, "median_distance_angstrom": 1.617}}, "Si": {"O": {"number": 4.01, "median_distance_angstrom": 1.617}}}, "spectrum": {"note": "Near and below the gap it includes the defect states that so fast a quench leaves.", "photon_energy_ev": [5.9, 6.4, 6.9, 7.4, 7.9, 8.4, 8.9, 9.4, 9.9], "epsilon_2": [0.0, 0.002, 0.021, 0.075, 0.179, 0.329, 0.569, 0.886, 1.21]}, "notes_on_the_results": {"remarks": ["HSE06's highest filled and lowest empty levels at Γ, which may be a defect's, lie 6.16, 5.91, 6.34, 6.32 eV apart in the cells. It puts the six levels on each side of the gap 1.16 eV further apart, on average, than r²SCAN does.", "Tauc's line is fitted to the cells' mean r²SCAN spectrum of independent electrons, raised by that much, where α is 30,000 to 200,000 cm⁻¹. α first reaches 10,000 cm⁻¹ at 7.25 eV and 100,000 cm⁻¹ at 8.60 eV.", "The cells' own indices are 1.515, 1.503, 1.551, 1.523, and those cells' mean density is 2.391 g/cm³."]}, "run_times": ["melt and quench on the learned potential PET-MAD-S 1.6 (with VASP's single points, to correct its pressure), 6 runs (98 to 103 atoms): 6,597 to 8,517 s each on 4 vCPUs (AMD EPYC).", "r²SCAN+rVV10 relaxation in VASP, 6 runs (98 to 103 atoms): 211 to 721 s each on 16 vCPUs (AMD EPYC, Intel Xeon).", "r²SCAN response to a field in VASP, 4 runs (98 to 103 atoms): 1,312 to 2,257 s each on 16 vCPUs (AMD EPYC).", "r²SCAN response to a field in VASP (again, by damped steps, as the Born charges had missed their sum rule), 2 runs (98 to 103 atoms): 986 to 1,503 s each on 16 vCPUs (Intel Xeon).", "r²SCAN+rVV10 force constants in VASP, 4 runs (98 to 103 atoms): 525 to 1,121 s each on 16 vCPUs (AMD EPYC, Intel Xeon).", "r²SCAN+rVV10 elastic constants in VASP, 6 runs (98 to 103 atoms): 808 to 967 s each on 16 vCPUs (AMD EPYC, Intel Xeon).", "HSE06 levels in VASP, 4 runs (98 to 103 atoms): 138 to 251 s each on 16 vCPUs (AMD EPYC).", "r²SCAN optical spectrum in VASP, 4 runs (98 to 103 atoms): 638 to 827 s each on 16 vCPUs (AMD EPYC)."]}